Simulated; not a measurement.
{"formula": "Ba3AgUS6", "space_group": "R-3c", "property": "lattice thermal conductivity", "of": {"temperature_K": 600}, "method": {"name": "the phonons' Boltzmann equation with three-phonon, four-phonon and isotope scattering but none by spins, and wave-like tunnelling between branches, on forces from r²SCAN+rVV10", "program": "The DFT code, phono3py 4.13 and FourPhonon 1.3, with our own scripts for the force constants", "known_error": "In our tests near 300 K, some in PBEsol, crystals that were too anharmonic for this method or had imaginary modes came out at 0.3 to 4 times the measured value."}, "notes": ["The crystal is taken as perfectly ordered, and any mixing of its elements on one kind of site, as in a solid solution, would usually lower the conductivity, and greatly if their masses differ widely.", "Wavevectors q are in the reciprocal axes of the conventional cell.", "The vibrations are calculated without spin–orbit coupling, which can shift them with such heavy atoms.", "The remaining notes are on the crystal's structure and ground state.", "A partly filled 5f shell has several states in r²SCAN, and a calculation can end in one that is up to 0.1 eV per atom above the lowest, with another gap and another ranking of the magnetic orders.", "The ground state's moments on uranium are the spins alone, without the orbital moments that spin–orbit coupling brings. The real moments on uranium, and their order, may be quite different, or they may vanish.", "r²SCAN puts the filled 5f levels of uranium too high and the empty ones too low, so the real gap may be much wider than r²SCAN's.", "With spin–orbit coupling a gap in r²SCAN+rVV10 is usually too narrow, so it needn't be nearer the real one than the gap without.", "r²SCAN+rVV10 can choose the wrong magnetic order, or give one to a crystal that really has none."], "caution": "Some of these results are doubtful; see the notes after them.", "values": {"conductivity_W_per_m_K": null}, "structure": {"cell": {"a": 12.209, "c": 13.889}, "sites": [["Ag", "6a", 0, 0, 0.25], ["Ba", "18e", 0.374, 0, 0.25], ["U", "6b", 0, 0, 0], ["S", "36f", 0.0263, 0.1848, 0.3895]], "relaxed_in": "r²SCAN+rVV10", "starting_structure": "a calculated one from the Materials Project"}, "ground_state": {"method": "r²SCAN+rVV10", "program": "dft", "energy_above_hull_meV_per_atom": 0, "magnetic_order": "antiferromagnetic"}, "notes_on_the_results": {"notes": ["The conductivity isn't settled, since at 600 K the calculated widths of its phonons are on average 61.0% of their frequencies, counting none as over 100%, and we trust this perturbation theory only up to 8%. Without four-phonon scattering, whose calculated rates are unsure once they are so high, the mean width would be 23.0%. The fitted force constants give no imaginary phonon.", "The solution itself came to 0.22 W/(m K), as a mean over directions. That and the figures below may be far off, and count as no values. In our tests, crystals that were too anharmonic mostly came out at 0.4 to 0.9 times their measured conductivities, but CuI at 4 times. The force constants were fitted to the forces in 32 randomly displaced supercells, with Born charges found by perturbation theory with PBEsol+U, on the crystal as relaxed in that, with a U of 4 eV on uranium.", "By direction, the solution came to 0.20 W/(m K) in the plane of a and b, and 0.24 along c.", "The forces are those of the antiferromagnetic state that was calculated, at 0 K. Its spins then have less symmetry than the crystal, so the fit averages the force constants over their domains, and misses the harmonic forces by 0.1%. Heat that the spins carry is left out, and so is their scattering of phonons. That scattering would lower the lattice's part, above all where the spins are disordered. In our test at 300 K, MnF₂, MnO and MnTe, and NiO and Fe₂O₃ with a U, came out at 0.7 to 1.4 times their measured conductivities, but Cr₂O₃ at 3.4 times.", "The heat capacity is 1.50 MJ/(m³ K). In displacements as large as classical thermal motion's, the cubic forces are 25% of the harmonic ones. The strongest bonds set that figure, which says little of a loosely held atom. Over all the modes, most of which carry little heat, the phonons' widths are on average 61.0% of their frequencies, and would be 23.0% without four-phonon scattering. Four-phonon collisions make 45% of the scattering of those that carry the heat.", "Half of the heat is carried by phonons below 127 cm⁻¹, and nine tenths below 307, in a spectrum that reaches 354 and whose widest gap runs from 220 to 263. Half is carried by free paths of over 0.25 nm, in modes that hold 8.2% of the heat capacity. Half is carried by phonons that are faster than 1.1 km/s, and half by those that live longer than 0.24 ps. These medians follow whichever modes still carry the heat, so more scattering can raise them.", "By frequency, in steps of 50 cm⁻¹ from zero, the shares of the heat are 26, 18, 9, 8, 0, 21 and 18%. By branch, counted from the lowest at each wavevector, the first 6 carry 1, 0, 0, 0, 7 and 7%, and the other 60 together 85%.", "These are the 8 modes with the largest shares of the heat on this mesh of 375 wavevectors, each with its number of equivalent wavevectors, its frequency, speed and lifetime, and their joint share: branch 7 at q = (0, 1/5, 2/5), ×6, 41 cm⁻¹, 3.1 km/s, 0.34 ps, 1.3%; branch 7 at q = (1/5, 0, 0), ×6, 28 cm⁻¹, 3.5 km/s, 0.15 ps, 1.1%; branch 7 at q = (0, 1/5, 1/5), ×6, 31 cm⁻¹, 3.6 km/s, 0.18 ps, 1.1%; branch 5 at q = (2/5, 1/5, 1/5), ×12, 27 cm⁻¹, 2.3 km/s, 0.25 ps, 0.9%; branch 5 at q = (0, 0, 1/5), ×2, 19 cm⁻¹, 3.9 km/s, 0.35 ps, 0.8%; branch 8 at q = (1/5, 1/5, 4/5), ×12, 51 cm⁻¹, 1.6 km/s, 0.40 ps, 0.7%; branch 5 at q = (1/5, 1/5, 1/5), ×12, 22 cm⁻¹, 2.3 km/s, 0.18 ps, 0.7%; branch 6 at q = (1/5, 1/5, 1/5), ×12, 27 cm⁻¹, 1.9 km/s, 0.24 ps, 0.7%. The modes nearest Γ also stand for the longer waves that the mesh misses, so their shares, and those of the lowest frequencies, depend on the mesh. The four-phonon rates are sampled at random, so the lifetime and share of a mode that is scattered mostly that way can be far off.", "It would be 40% higher without four-phonon scattering, the same with one isotope of each element, and the same by relaxation times. Tunnelling between modes gives 83% of it, or 0.18 W/(m K), which is left out of the shares of the heat above. In grains of 100 nm, whose walls scatter every phonon, it is 0.22 W/(m K), or 100% as much. That includes 0.18 W/(m K) of tunnelling, which was calculated again with the walls' scattering added to the modes' widths. Of the heat in those grains, tunnelling aside, half is carried below 127 cm⁻¹ and nine tenths below 307, and the lowest three branches carry 1%. With tunnelling, the conductivity within such a grain is 0.20 W/(m K) along a, 0.20 along b and 0.24 along c. Tunnelling isn't calculated again for the mean values without four-phonon scattering and with one isotope of each element, but is held at 0.18 W/(m K).", "By the fitted force constants, the lowest optical mode at Γ is 17 cm⁻¹, moving the atoms mostly perpendicular to c, with 99% of its kinetic energy on Ag; and the lowest mode of the waves that double the cell, at q = (0, 1/2, 1), is 15 cm⁻¹, moving the atoms mostly perpendicular to c, with 76% of its kinetic energy on Ag, 14% on Ba and 10% on S. Under 40 cm⁻¹ the fit can be off by tens of cm⁻¹, and can hide a weak instability. A mode can be low because its atoms are heavy, so these shares needn't show which atom is held most loosely.", "At 600 K its phonons are strongly damped. Heat then also shifts their frequencies, which is left out, and can change the value by a third or more.", "A separate calculation of its harmonic spectrum, by frozen waves, found no imaginary mode at its own wavevectors.", "The remaining notes are on the crystal's structure and ground state.", "The ground state's band edges weren't searched for again with spin–orbit coupling, so its gap with that may be too wide."]}, "run_times": {"this_property": ["Drawing of randomly displaced supercells: 3 s on 4 vCPUs (AMD EPYC).", "r²SCAN+rVV10 single point, 34 runs (spin-polarised): from 69 s (176 atoms, 1 k-point) to 4.4 min (132 atoms, 2×2×2 k-mesh) on 16 vCPUs (AMD EPYC), summing to 82 min.", "r²SCAN+rVV10 single point, 2 runs (220 atoms, 2×2×2 k-mesh, spin-polarised): 7.2 to 11 min each on 32 vCPUs (Intel Xeon).", "PBEsol+U single point, 3 runs (44 atoms, spin-polarised): from 44 s (12 k-points) to 2.1 min (45 k-points) on 16 vCPUs (AMD EPYC), summing to 3.6 min.", "PBEsol+U search for the lowest filling of the orbitals (44 atoms, 4 k-points, spin-polarised, light settings): 70 s on 4 vCPUs (AMD EPYC).", "PBEsol+U relaxation (44 atoms, 12 k-points, spin-polarised, 6 steps): 3.0 min on 16 vCPUs (AMD EPYC).", "PBEsol+U single point with band energies, 3 runs (44 atoms, 45 k-points, spin-polarised): from 3.2 min (bands at 11 k-points) to 5.1 min (bands at 63 k-points) on 16 vCPUs, summing to 13 min.", "PBEsol+U DFPT permittivity and Born charges with their ground state (44 atoms, 24 k-points, 144-point k-mesh for the field's response in a reduced basis, spin-polarised): 24 min on 32 vCPUs (AMD EPYC).", "phono3py and FourPhonon, phonon Boltzmann transport with three-phonon scattering and randomly sampled four-phonon processes, after a fit of force constants to given forces (22 atoms, 375 three-phonon q-points): 3.9 min on 16 vCPUs (AMD EPYC).", "Together these used 51 vCPU-hours."]}}